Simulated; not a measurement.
{"material": "A free film of polar orthorhombic (Pca2₁) ZrO2 with (110) faces, 8 layers of cations thick, at its crystal's own lattice, with 1 × (HCl taken up) on each face of the cell", "series": ["A free film of polar orthorhombic (Pca2₁) ZrO2 with (110) faces, 8 layers of cations thick, at its crystal's own lattice, with both faces ended alike. What changes is the ending.", "A free film of a compound in the phase polar orthorhombic (Pca2₁) with (110) faces, 8 layers of cations thick, at its crystal's own lattice, with 1 × (HCl taken up) on each face of the cell. What changes is the compound.", "A free film of ZrO2 with faces that come from the fluorite cube's {110}, 8 layers of cations thick, at its crystal's own lattice, with 1 × (HCl taken up) on each face of the cell. What changes is the phase and its face.", "A free film of polar orthorhombic (Pca2₁) ZrO2 with (110) faces, 8 layers of cations thick, at its crystal's own lattice, with n × (HCl taken up) on each face of the cell. What changes is the number n."], "method": "Plane-wave PAW DFT in VASP 6.6.1, with static nuclei and a 600 eV cutoff, on a neutral periodic film of Zr16O32Cl2H2 with 14 Å of vacuum and a dipole correction. It was cut from the crystal's r²SCAN+rVV10 structure (indexed on a cell of 5.273, 5.062 and 5.085 Å at 90.0°, 90.0° and 90.0°), with a face of 5.085 × 7.310 Å at 90.0°. Energies are on a 2×1 k-mesh that is shifted off Γ. Levels are on a 2×2 one with Γ, which can miss a band's edge, and so are HSE06's energies, as differences from r²SCAN+rVV10's. One-shot HSE06 is HSE06's energy and levels on r²SCAN+rVV10's orbitals, without self-consistency. There is no vibrational energy, substrate or electrode. The learned potential PET-MAD, with an electrostatic term of ours, relaxed 423 arrangements of a face on 1 cut of the crystal, with the inside held, and then 30 whole films. With its steps, r²SCAN+rVV10 relaxed 1 structure. No larger cell was searched, and no other phase unless the film fell into it. Every atom was free, with no symmetry. The other functionals' values are single points on that structure and on its crystal's. By our own marks, a film keeps its phase if at most a twentieth of its middle layers' bonds break, as few are new, and as vectors they lie within 0.35 Å of the crystal's on average. A bond that moves by over 1.2 Å counts as broken.", "known_errors": ["We have no measured energy for this sort of ending.", "The crystals' ionisation energies in HSE06, one-shot or self-consistent, against 9 from photoemission on oxides and GaN: 7% off on average (our mark is 10%), and 3 are too large in size; the changes between them are 71% off (mark 50%), and 24 of 27 go the right way. This missed our marks.", "A search with twice the effort, from another seed, found a lower form, by over 0.02 J/m², in 3 of 34 films with an ending or moved ions that keep their phase. The largest gain was 0.09 J/m², or 8% of their mean surface energy.", "The records give the forms so found, but a film with no such start may have missed as much.", "With hydrogen on the faces, the levels depend on which of several nearly tied arrangements is lowest. In 33 of our first 94 watered films with several forms, those within 0.1 eV of each other differed by over 0.5 eV in the vacuum's step, and by up to 1.9 eV, or 30% of an ionisation energy.", "In PBEsol, Quantum ESPRESSO's energies for each area differ from VASP's by 1.1% on average, in 82 of our bare films.", "On average over the 319 of our bare ZrO2 films that had both, one-shot HSE06 differs from self-consistent HSE06 by 0.2% in the energy for each area, +0.05 eV (+0.6%) in the ionisation energy and +0.12 eV (+2.4%) in the gap."], "thickness_at_the_crystal's_density_nm": 1.46, "r²SCAN+rVV10_phase": "Of the 78 bonds that its middle has as cut, it has broken 0, and it has made 0 new. As vectors they lie 0.07 Å from the crystal's. The coordination there is 6.7. So it keeps its phase.", "energies": {"about": "The film's energy over that of its crystal and the gases, for the area of its two faces, so it's their mean. The cell takes up 2 HCl, as free molecules at 0 K.", "surface_energy_J_per_m2": {"r²SCAN+rVV10": 0.704, "r²SCAN": 0.536, "PBEsol": 0.496, "LDA": 0.579, "one-shot HSE06": 0.451, "spread_as_percent_of_the_main_value": 36}, "the_compound's_usual_phase": "monoclinic (P2₁/c)", "the_film's_energy_over_that_phase's_crystal_and_the_gases_meV_per_cation": {"r²SCAN+rVV10": 238.8, "r²SCAN": 205.4, "PBEsol": 196.2, "LDA": 208.0, "one-shot HSE06": 193.2}, "its_own_crystal's_part_of_that_meV_per_cation": {"r²SCAN+rVV10": 34.8, "r²SCAN": 50.0, "PBEsol": 52.3, "LDA": 40.1, "one-shot HSE06": 62.4}, "coverage": "2.69 × (HCl taken up) per nm²", "energy_of_the_change_from_the_bare_film_eV": {"for": "each (HCl taken up)", "r²SCAN+rVV10": -2.741, "r²SCAN": -2.593, "PBEsol": -2.39, "LDA": -2.653, "one-shot HSE06": -2.506, "methods_agree_on_the_sign": "yes"}}, "r²SCAN+rVV10_stress": {"about": "The film's stress beyond its crystal's, as the mean of its two faces. It's positive where a face would shrink, and x is along the cell's first axis.", "surface_stress_N_per_m": {"xx": -1.29, "yy": 0.79, "xy": -0.01}}, "r²SCAN+rVV10_polarisation": {"cations'_mean_shift_against_the_anions_along_x_y_and_the_normal_A": {"in_the_crystal": [-0.289, 0.0, 0.0], "in_the_film's_middle": [-0.272, 0.0, 0.0]}, "about_that_shift": "The film's is the crystal's, plus the mean change in each middle cation's offset from the centre of the 8 anions that are its nearest in the unstrained crystal.", "that_shift_in_the_middle_along_the_crystal's_as_percent_of_it": 94}, "levels_eV": {"the_top's_vacuum_over_the_bottom's": {"r²SCAN+rVV10": 0.0, "r²SCAN": 0.0, "PBEsol": 0.0, "LDA": 0.0}, "about_the_edges": "Against the vacuum beside each face. The film's own edges are its last filled and first empty levels, wherever in the film they lie. The crystal's edges are those of the bulk, placed by the mean potential at the middle layers' cations, so they leave out surface states and confinement.", "the_film's_own_edges": {"r²SCAN+rVV10": {"top": {"ionisation_energy": 7.96, "electron_affinity": 3.59}, "bottom": {"ionisation_energy": 7.97, "electron_affinity": 3.6}, "gap": 4.37}, "one-shot HSE06": {"top": {"ionisation_energy": 8.71, "electron_affinity": 3.12}, "bottom": {"ionisation_energy": 8.72, "electron_affinity": 3.13}, "gap": 5.59}}, "the_crystal's_edges": {"r²SCAN+rVV10": {"top": {"ionisation_energy": 8.04, "electron_affinity": 3.66}, "bottom": {"ionisation_energy": 8.05, "electron_affinity": 3.66}, "gap": 4.38}, "one-shot HSE06": {"top": {"ionisation_energy": 8.78, "electron_affinity": 3.18}, "bottom": {"ionisation_energy": 8.79, "electron_affinity": 3.19}, "gap": 5.61}}, "change_in_the_crystal's_ionisation_energy_from_the_bare_film_as_the_faces'_mean": {"r²SCAN+rVV10": 1.93, "one-shot HSE06": 1.94, "methods_agree_on_the_sign": "yes"}}, "r²SCAN+rVV10_structure": {"about": "Coordinations are Hoppe's effective ones, with their weighted bond lengths. An anion's charge is Bader's, with its hydrogens'. A face's anions are those down to 1.2 Å under its outer layer of cations.", "space_group_within_0.05_A": "P2_1", "its_cut_leaves_two_like_faces": true, "the_crystal": {"coordination": 6.8, "bond_A": 2.148, "bader_charge_e": 2.68, "anions": ["4 O on 3 cations at 2.12 Å, -1.33 e", "4 O on 4 cations at 2.19 Å, -1.35 e"]}, "layers_of_cations_from_the_top": {"coordination": [5.9, 6.5, 6.8, 6.7, 6.7, 6.8, 6.5, 5.9], "bond_A": [2.144, 2.141, 2.143, 2.146, 2.146, 2.143, 2.141, 2.144], "bader_charge_e": [2.64, 2.68, 2.68, 2.68, 2.68, 2.68, 2.68, 2.64]}, "spacings_between_them_A": [1.476, 2.12, 1.571, 2.075, 1.571, 2.12, 1.474], "their_changes_from_the_crystal's_percent": [-7.8, 3.3, -1.8, 1.2, -1.9, 3.4, -7.9], "each_face's_anions_and_any_foreign_ones_inside": {"top": ["1 Cl on 1 cation at 2.44 Å, -0.69 e", "4 O on 3 cations at 2.11 Å, -1.30 e", "1 OH on 2 cations at 2.20 Å, -0.71 e"], "bottom": ["1 Cl on 1 cation at 2.44 Å, -0.69 e", "4 O on 3 cations at 2.11 Å, -1.30 e", "1 OH on 2 cations at 2.20 Å, -0.71 e"]}, "cell_A": [[5.085, 0.0, 0.0], [0.0, 7.31, 0.0], [0.0, 0.0, 31.2]], "fractional_positions": {"Cl": "0.8359 0.8444 0.7756; 0.3350 0.4005 0.2244", "H": "0.1101 0.0618 0.7364; 0.6102 0.1826 0.2636", "O": "0.0998 0.1447 0.7122; 0.5035 0.5120 0.7099; 0.9830 0.5078 0.7016; 0.5896 0.0123 0.6894; 0.0904 0.8069 0.6698; 0.4953 0.3017 0.6415; 0.9935 0.2699 0.6407; 0.5814 0.6990 0.6406; 0.4982 0.0072 0.5946; 0.0955 0.6030 0.5943; 0.9988 0.9828 0.5896; 0.6035 0.4867 0.5662; 0.1064 0.2800 0.5509; 0.4961 0.7810 0.5272; 0.6066 0.1584 0.5236; 0.9959 0.7601 0.5225; 0.4960 0.4844 0.4776; 0.1066 0.0860 0.4765; 0.9961 0.4635 0.4728; 0.6065 0.9646 0.4491; 0.1033 0.7578 0.4338; 0.4988 0.2617 0.4104; 0.5953 0.6416 0.4057; 0.9981 0.2373 0.4054; 0.0809 0.5452 0.3594; 0.4934 0.9748 0.3593; 0.9952 0.9428 0.3586; 0.5905 0.4376 0.3301; 0.0890 0.2322 0.3105; 0.4826 0.7367 0.2984; 0.0031 0.7326 0.2902; 0.5995 0.0998 0.2878", "Zr": "0.7448 0.7407 0.7028; 0.7398 0.2846 0.6949; 0.2469 0.5313 0.6537; 0.2544 0.0411 0.6495; 0.7473 0.2384 0.5851; 0.7453 0.7557 0.5821; 0.2455 0.0098 0.5351; 0.2444 0.5278 0.5314; 0.7443 0.7167 0.4686; 0.7453 0.2347 0.4649; 0.2452 0.4888 0.4179; 0.2472 0.0061 0.4149; 0.7543 0.2035 0.3506; 0.7465 0.7133 0.3463; 0.2396 0.9599 0.3051; 0.2444 0.5036 0.2972"}}, "run_times": ["a crystal's r²SCAN+rVV10 relaxation in VASP, with steps from PET-MAD, 2 runs (12 atoms): 274 to 1,361 s each on 16 vCPUs (AMD EPYC).", "a search of the faces with the learned potential PET-MAD, 5 runs (48 to 52 atoms): 100 to 234 s each on 16 vCPUs (AMD EPYC, Intel Xeon).", "a film's r²SCAN+rVV10 relaxation in VASP, with steps from PET-MAD, 2 runs (48 to 52 atoms): 347 to 411 s each on 16 vCPUs (AMD EPYC, Intel Xeon).", "relaxations with the learned potential PET-MAD, 4 runs (48 to 52 atoms): 34 to 105 s each on 8 vCPUs (AMD EPYC, Intel Xeon).", "a film's single points in VASP, in r²SCAN+rVV10, r²SCAN, PBEsol and the LDA, with Bader's charges by critic2, 2 runs (48 to 52 atoms): 791 to 971 s each on 16 vCPUs (AMD EPYC).", "a film's one-shot HSE06 single point in VASP, after one in r²SCAN+rVV10, 2 runs (48 to 52 atoms): 756 to 1,113 s each on 16 vCPUs (AMD EPYC).", "a crystal's single points in VASP, in r²SCAN+rVV10, r²SCAN, PBEsol and the LDA, with Bader's charges by critic2 (12 atoms): 159 s on 8 vCPUs (AMD EPYC).", "a crystal's one-shot HSE06 single point in VASP, after one in r²SCAN+rVV10, 3 runs (12 atoms): 171 to 278 s each on 8 vCPUs (AMD EPYC).", "a crystal's single points in VASP, in r²SCAN+rVV10, r²SCAN, PBEsol and the LDA, with Bader's charges by critic2, 2 runs (12 atoms): 179 to 240 s each on 16 vCPUs (AMD EPYC).", "a film's HSE06 single point in VASP, after one in r²SCAN+rVV10 (48 atoms): 3,651 s on 32 vCPUs (AMD EPYC).", "a crystal's HSE06 single point in VASP, after one in r²SCAN+rVV10 (12 atoms): 888 s on 32 vCPUs (AMD EPYC).", "a molecule's r²SCAN+rVV10 relaxation in VASP, and its single points in the other functionals (2 atoms): 239 s on 16 vCPUs (AMD EPYC)."]}